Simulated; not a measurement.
{"formula": "GaAl3N4", "space_group": "Cm", "property": "phonon-limited carrier mobility", "of": {"carriers": "electrons"}, "method": {"name": "Iterated Boltzmann equation with all phonons and electron–phonon matrix elements in PBEsol at the structure given, dipoles and quadrupoles included, on bands that our own script fitted to HSE06's, without spin–orbit coupling", "program": "ABINIT 10.8.3, and our DFT code for HSE06's bands", "known_error": "It leaves out defects, dopants and two-phonon scattering, and in our tests on ten mobilities it gave 0.7 to 3.2 times the measured value, and typically 1.7 times."}, "notes": ["The mobility is the ordered model's. Order can split the bands' edges, and scattering by disorder is left out, so the disordered alloy's may be several times lower.", "The conductivity mass is the harmonic mean over three axes.", "The permittivities are PBEsol's, with its gap widened by 1.40 eV, as much as HSE06 widens it between PBEsol's edges. 1/ε∞ − 1/ε₀, together with the polar phonons' energy, sets how strongly those of long wavelength scatter. The polar phonons that scatter most may lie below the highest. At shorter wavelengths the scattering keeps more of PBEsol's own screening.", "Values without an axis are means over directions.", "The acoustic phonons' share is that of the resistivity's mean over directions, on the coarser mesh of wavevectors.", "The remaining notes are on the crystal's structure and ground state.", "The gap in r²SCAN is typically 20 to 30% too narrow, by our tests."], "values": {"drift_mobility_300K_cm2_per_V_s": 910, "principal_drift_mobility_300K_cm2_per_V_s": [700, 990, 1000], "weighted_mobility_300K_cm2_per_V_s": 140, "diffusion_coefficient_300K_cm2_per_s": 24, "momentum_relaxation_time_300K_fs": 150, "acoustic_branches_share_of_resistance_to_nearest_5_percent": 35, "conductivity_mass_300K_in_electron_masses": 0.29, "principal_conductivity_mass_300K_in_electron_masses": [0.28, 0.29, 0.3], "density_of_states_mass_of_all_valleys_300K_in_electron_masses": 0.28, "effective_density_of_states_300K_1e19_per_cm3": 0.38, "modelled_seebeck_coefficient_at_1e18_per_cm3_300K_microvolt_per_K": -300, "modelled_highest_power_factor_300K_microwatt_per_cm_K2": 19, "electronic_permittivity": 4.3, "static_permittivity": 8.4, "highest_phonon_energy_meV": 110}, "structure": {"cell": {"a": 11.437, "b": 3.125, "c": 5.41, "beta": 118.23}, "sites": [["Ga", "2a", 0, 0, 0], ["Al", "2a", 0.2479, 0, 0.5825], ["Al", "2a", 0.4992, 0, 0.4999], ["Al", "2a", 0.7503, 0, 0.0836], ["N", "2a", 0.1937, 0, 0.1936], ["N", "2a", 0.4357, 0, 0.7633], ["N", "2a", 0.6886, 0, 0.6899], ["N", "2a", 0.9389, 0, 0.2791]], "relaxed_in": "r²SCAN", "starting_structure": "an ordered model of a disordered alloy, made by putting other elements into a structure from the Materials Project or the Crystallography Open Database and relaxing it with the learned potential PET-OMat"}, "ground_state": {"method": "r²SCAN", "program": "our DFT code", "energy_above_hull_meV_per_atom": 5, "magnetic_order": "none"}, "notes_on_the_results": {"notes": ["The electrons lie in one valley at Γ.", "The Seebeck coefficient and the power factor are from a model with these carriers alone, in which the conductivity is a power of the energy, fitted to the Boltzmann equation's solution. The power factor is the highest within the doping that the model covers, at about 6 × 10¹⁸ per cm³. The model leaves out scattering by dopants, screening by their carriers, and phonon drag. In our tests on 19 samples of seven crystals, within the doping that it covers, the model gave 0.3 to 1.4 times the measured Seebeck coefficients, and typically 0.8 times. It gave 1.2 to 6 times four measured power factors. Whether a crystal with so wide a gap can be doped that far isn't calculated.", "With PBEsol's own bands (conductivity mass 0.28 mₑ) and electronic permittivity (4.8), the mobility would be about the same. With a third as many wavevectors for the carriers, the mobility is 9% higher, so a finer mesh would probably lower it further. That is for the mean. The coarser mesh gives principal values of 760, 1,100 and 1,100.", "A first run, on a mesh of 68×68×42 wavevectors for the carriers, gave 980 cm²/(V s) as a mean over directions, with principal values of 760, 1,100 and 1,100. Since a third as many changed that by over 25% in at least one direction, a second run was made on 94×94×60, and the other numbers here are from that."]}, "run_times": {"this_property": ["ABINIT, PBEsol search for band valleys with its ground state (8 atoms): 5.3 min on 32 vCPUs (Intel Xeon).", "ABINIT, PBEsol DFPT electron–phonon coupling with its ground state and iterative Boltzmann mobilities, 2 runs (8 atoms, 75-point q-mesh): 5.9 h (k-meshes up to 68×68×42 near the band edge) and 16 h (k-meshes up to 94×94×60 near the band edge) on 60 vCPUs (AMD EPYC)."]}}